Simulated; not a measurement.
{"formula": "MnWO4", "space_group": "P2/c", "property": "relaxed structure and ground state", "method": {"name": "HSEsol", "program": "dft", "in_general": "The crystal is relaxed with density functional theory in a plane-wave PAW code, using HSEsol, a hybrid of PBEsol with a quarter of exact exchange at short range, with spin. DFT starts from a learned potential's guess (PET-MAD or PET-OMat) where that lies near the starting structure, and from the starting structure too where the guess goes far. A few collinear magnetic orders are tried wherever a moment survives, and the relaxation keeps the starting symmetry unless such an order lowers it. All this is at 0 K, for perfectly ordered crystals, without zero-point energy, spin–orbit coupling, a Hubbard U or long-range dispersion forces. Here r²SCAN relaxes each crystal first and searches its magnetic orders. HSEsol then relaxes it again on a coarser k-mesh, and its energy is corrected to the usual mesh by the change that r²SCAN shows between the two. In HSE06, where we tested it, that leaves an error of about 2 meV per atom in an insulator, and up to 20 in a metal. Where both functionals give a crystal no moments and a gap of over 0.15 eV, and r²SCAN shows that the coarser mesh displaces its structure, that is corrected in the same way.", "caveats": ["HSEsol keeps HSE06's screening length, which HSE06's authors chose partly by its agreement with 13 solids' measured band gaps, and this crystal may have been among them."]}, "structure": {"cell": {"a": 4.778, "b": 5.717, "c": 4.945, "beta": 91.09}, "sites": [["Mn", "2e", 0, 0.1822, 0.25], ["W", "2f", 0.5, 0.6797, 0.25], ["O", "4g", 0.2478, 0.1265, 0.605], ["O", "4g", 0.2898, 0.3971, 0.0586]], "relaxed_in": "HSEsol", "starting_structure": "a measured one from the Crystallography Open Database", "before_relaxation": {"space_group": "P2/c", "cell": {"a": 4.828, "b": 5.761, "c": 4.997, "beta": 91.14}, "sites": [["Mn", "2e", 0, 0.1849, 0.25], ["W", "2f", 0.5, 0.68, 0.25], ["O", "4g", 0.25, 0.125, 0.608], ["O", "4g", 0.289, 0.398, 0.059]]}}, "values": {"volume_Å3_per_atom": 11.26, "density_g_per_cm3": 7.44, "formation_energy_eV_per_atom": -2.225, "band_gap_eV": 3.33, "least_direct_gap_eV": 3.41, "magnetic_order": "antiferromagnetic", "net_spin_moment_μB_per_formula_unit": 0.0, "largest_atomic_spin_moment_μB": 4.15}, "measured": ["Measured at an unlisted temperature: a = 4.828 Å, b = 5.761 Å, c = 4.997 Å and β = 91.14° (Zeitschrift für Kristallographie 207, 193, 1993; COD 9013908). The relaxed volume is 2.8% smaller. In the measured cell, the relaxed fractional coordinates put every atom within 0.02 Å of its measured place."], "notes_on_the_results": {"notes": ["Relaxed MnWO₄: space group P2/c, 12 atoms in the primitive cell, 11.26 Å³ per atom, 7.44 g/cm³", "Neighbours: Mn has 6 O (2 at 2.09, 2 at 2.12 and 2 at 2.25 Å) [MnO₆ octahedron, angles 77 to 108°]. W has 6 O (2 at 1.78, 2 at 1.89 and 2 at 2.12 Å) [WO₆ octahedron, uneven bonds, angles 74 to 103°]. O1 has 1 W at 1.78 Å and 2 Mn at 2.12 and 2.25 Å. O2 has 2 W at 1.89 and 2.12 Å and 1 Mn at 2.09 Å. The shortest W–W distance is 3.22 Å, Mn–Mn 3.23 Å and Mn–W 3.50 Å.", "Formation energy: −2.225 eV per atom, from antiferromagnetic δ-Mn (space group Im-3m, not its usual form), bcc W (space group Im-3m) and O₂ molecules.", "Magnetism: antiferromagnetic, with no net moment. Spins are parallel out to 4.40 Å, and opposed in all of the Mn–Mn pairs at 4.78 Å and in none at 4.95 Å. The spins form alternating (100) layers, 4.8 Å apart. The moments within atomic spheres, whose radii are about 0.4 of each atom's shortest bond and so grow with it, are Mn ±4.15 μB. r²SCAN searched the magnetic orders from 12 collinear starts, and its best with opposed spins was then relaxed in HSEsol, as were parallel spins. In HSEsol it lies 12.3 meV per Mn below them. In r²SCAN itself, the best order with opposed spins lies 22 meV per Mn below parallel spins.", "r²SCAN had relaxed the crystal to 11.40 Å³ per atom.", "Band gap (HSEsol): 3.33 eV, indirect. The least direct gap is 3.41 eV. That is in the zone of the magnetic cell, which is twice as large as the crystal's primitive cell and folds its bands. On this structure r²SCAN's gap is 2.03 eV, and its least direct gap is 2.11 eV."]}, "run_times": {"this_calculation": ["r²SCAN single point, 17 runs (spin-polarised): from 11 s (12 atoms, 48 k-points) to 46 s (24 atoms, 24 k-points) on 4 vCPUs, summing to 6.6 min.", "r²SCAN single point, 9 runs (spin-polarised): from 6 s (24 atoms, 24 k-points, light settings) to 44 s (24 atoms, 144 k-points) on 16 vCPUs (Intel Xeon), summing to 4.0 min.", "r²SCAN relaxation, 2 runs (spin-polarised): 37 s (12 atoms, 72 k-points, 9 steps) and 2.3 min (24 atoms, 36 k-points, 5 steps) on 16 vCPUs (Intel Xeon).", "HSEsol single point, 4 runs (spin-polarised): from 88 s (12 atoms, 48 k-points) to 6.0 min (24 atoms, 24 k-points) on 16 vCPUs (Intel Xeon), summing to 12 min.", "PBEsol+U single point, 2 runs (spin-polarised): 5 s (12 atoms, 3×3×3 k-mesh) and 23 s (24 atoms, 12 k-points) on 4 vCPUs (Intel Xeon).", "HSEsol relaxation, 2 runs (spin-polarised, 6 steps): 15 min (12 atoms, 48 k-points) and 34 min (24 atoms, 24 k-points) on 16 vCPUs (Intel Xeon).", "r²SCAN single point with band energies, 3 runs (24 atoms, 144 k-points, spin-polarised): from 26 s (bands at 20 k-points) to 32 s (bands at 95 k-points) on 16 vCPUs (Intel Xeon), summing to 89 s.", "HSEsol single point with band energies (24 atoms, 30 k-points, bands at 8 k-points, spin-polarised): 11 min on 16 vCPUs (Intel Xeon).", "Together these used 22 vCPU-hours."]}}